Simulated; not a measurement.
{"formula": "NaLiCu2Cl4", "space_group": "I-42m", "property": "electric field gradients and quadrupole couplings", "method": {"name": "r²SCAN", "program": "dft", "known_error": "In our tests on 74 crystals, 83 quadrupole couplings of various elements lay typically 10% from the measured ones, and within 25% four times in five, though small ones can be far off."}, "notes": ["The gradients are for atoms at rest. Vzz is the tensor's principal value of largest size. A coupling is the size of eQVzz/h, for the isotope's tabulated quadrupole moment Q (Stone, IAEA, INDC(NDS)-0833, 2021).", "The remaining notes are on the crystal's structure and ground state.", "r²SCAN binds monovalent Cu in halides too weakly against divalent Cu and the metal, by 0.3 to 0.5 eV for each Cu atom in our tests against measurement. So it makes the real CuCl, CuBr and CuI unstable, and halides with less Cu too stable.", "r²SCAN puts Cu's and Ag's filled d levels too high, so such a compound's gap is typically 1 to 2 eV too narrow, and can close."], "caution": "Some of these results are doubtful; see the notes after them.", "values": {"sites": {"Na": {"Vzz_1e21_V_per_m2": 0.094, "asymmetry": 0.0, "isotope": "23Na", "quadrupole_coupling_size_MHz": 0.237, "highest_NQR_line_MHz": 0.118}, "Li": {"Vzz_1e21_V_per_m2": -0.049, "asymmetry": 0.0, "isotope": "7Li", "quadrupole_coupling_size_MHz": 0.048, "highest_NQR_line_MHz": 0.024}, "Cu": {"Vzz_1e21_V_per_m2": 2.05, "asymmetry": 0.0, "Vzz_axis": "along c", "isotope": "63Cu", "quadrupole_coupling_size_MHz": 10.9, "highest_NQR_line_MHz": 5.45}, "Cl": {"Vzz_1e21_V_per_m2": 6.78, "asymmetry": 0.83, "isotope": "35Cl", "quadrupole_coupling_size_MHz": 13.4, "highest_NQR_line_MHz": 7.42}}}, "structure": {"cell": {"a": 5.65, "c": 10.771}, "sites": [["Na", "2a", 0, 0, 0], ["Li", "2b", 0, 0, 0.5], ["Cu", "4d", 0, 0.5, 0.25], ["Cl", "8i", 0.2281, 0.2281, 0.3621]], "relaxed_in": "r²SCAN", "starting_structure": "a calculated one from the Alexandria database"}, "ground_state": {"method": "r²SCAN", "program": "dft", "energy_above_hull_meV_per_atom": 65, "magnetic_order": "none"}, "notes_on_the_results": {"notes": ["By Löwdin's projections, Cu's d orbitals hold 9.91 electrons, and dxy + dx²−y² − (dxz + dyz)/2 − dz² is 0.00, with z along the axis of Vzz. These counts move charge from anions to cations, so they compare only between sites with like neighbours, and to about 0.03 electron. A positive imbalance makes Vzz more positive, but uneven p orbitals, which aren't counted, often outweigh it.", "Where the asymmetry is near 1, Vzz's sign and axis say little."]}, "run_times": {"this_property": ["r²SCAN single point with electric field gradients (8 atoms, 245 k-points): 11 s on 4 vCPUs (Intel Xeon).", "r²SCAN single point (8 atoms, 245 k-points): 7 s on 4 vCPUs (AMD EPYC).", "Together these used 72 vCPU-seconds."]}}